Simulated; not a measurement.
{"formula": "Li2BeSiO4", "space_group": "Pc", "property": "surface energy and band edges", "of": {"face": "(1 0 0)", "terminations": ["O, with Be at 0.22 Å beneath it as cut", "Li, with O at 0.43 Å beneath it as cut"]}, "method": {"name": "r²SCAN on a slab", "program": "dft"}, "notes": ["The cut breaks 15.8 Li–O (1.97 to 1.99 Å) and 5.3 Be–O (1.64 Å) bonds per nm², for the two new faces together.", "The slab's two sides differ, so its energy and stress are their means, and any pair of numbers is in the order of the terminations.", "The slab is bare and stoichiometric. A learned potential (PET-OMat) chose its cut.", "The remaining notes are on the crystal's structure and ground state.", "The gap in r²SCAN is typically 20 to 30% too narrow, by our tests."], "caution": "Some of these results are doubtful; see the notes after them.", "structure": {"cell": {"a": 4.691, "b": 4.933, "c": 7.675, "beta": 127.68}, "sites": [["Li", "2a", 0, 0.1649, 0], ["Li", "2a", 0.2525, 0.3243, 0.7523], ["Be", "2a", 0.5118, 0.1792, 0.5012], ["Si", "2a", 0.7609, 0.3209, 0.2501], ["O", "2a", 0.1371, 0.3006, 0.2805], ["O", "2a", 0.4536, 0.1423, 0.0341], ["O", "2a", 0.6398, 0.361, 0.7197], ["O", "2a", 0.8272, 0.1995, 0.4697]], "relaxed_in": "r²SCAN", "starting_structure": "a calculated one from the Materials Project", "slab": {"atoms": 80, "thickness_A": 18.6, "surface_cell": {"a": 4.93, "b": 7.67, "gamma": 90.0}}}, "values": {"mean_surface_energy_J_per_m2": null, "ionisation_energy_eV": null, "electron_affinity_eV": null}, "ground_state": {"method": "r²SCAN", "program": "dft", "energy_above_hull_meV_per_atom": 0, "magnetic_order": "none"}, "notes_on_the_results": {"notes": ["Those differ slightly, which adds to the error of any difference between the runs, and can by itself fail a check.", "As cut, the slab has an electric field inside, from a polar cut or from charge that passes between its sides, and it wasn't relaxed. Another termination of this face needn't have one. Such a field tilts a slab's levels, and makes its energy depend on its thickness. So its figures are unreliable, and none is given as a value."], "on_the_method": {"known_error": "None applies, since it gives no value."}}, "run_times": {"this_property": ["The learned potential PET-OMat, first guess at the structure, which DFT may not use (16 atoms): 10 s on 4 vCPUs (AMD EPYC).", "The learned potential PET-OMat, screening and relaxations of candidate slabs, 4 runs (at most 128 atoms): from 2.6 min (1 face) to 14 min (16 faces) on 16 vCPUs (AMD EPYC), summing to 23 min.", "r²SCAN relaxation in a fixed cell, 4 runs (cell with vacuum): from 29 s (48 atoms, 12 k-points, 5 steps) to 2.4 min (160 atoms, 6 k-points, 5 steps) on 16 vCPUs (Intel Xeon), summing to 4.4 min.", "r²SCAN single point, 14 runs: from 11 s (96 atoms, 4 k-points, cell with vacuum) to 13 min (192 atoms, 36 k-points, cell with vacuum) on 16 vCPUs, summing to 29 min.", "r²SCAN single point, 5 runs: from 13 s (16 atoms, 85 k-points) to 21 s (48 atoms, 6 k-points, cell with vacuum) on 4 vCPUs (Intel Xeon), summing to 81 s.", "r²SCAN single point with band energies, 2 runs (cell with vacuum): 35 s (80 atoms, 20 k-points, bands at 29 k-points) and 2.7 min (160 atoms, 9 k-points, bands at 17 k-points) on 16 vCPUs.", "r²SCAN single point with band energies, 2 runs (16 atoms, bands at 1 k-point): 7 s (36 k-points) and 7 s (54 k-points) on 4 vCPUs (Intel Xeon).", "HSE06 single point with band energies (16 atoms, 36 k-points, bands at 2 k-points): 13 s on 16 vCPUs (Intel Xeon).", "HSE06 single point, 2 runs (cell with vacuum): 47 s (48 atoms, 6 k-points) and 5.1 min (96 atoms, 4 k-points) on 16 vCPUs (Intel Xeon).", "r²SCAN single point, 2 runs (80 atoms, cell with vacuum): 82 s (15 k-points) and 5.8 min (88 k-points) on 16 vCPUs (Intel Xeon).", "Together these used 20 vCPU-hours.", "These runs were for 5 cuts of its faces together."]}}